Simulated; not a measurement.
{"formula": "CsK(ClO4)2", "space_group": "R-3m", "property": "band gap under pressure", "method": {"name": "r²SCAN, from cells of slightly less and more volume with the shape and atoms relaxed, at 0 K", "program": "dft", "known_error": "In our tests of r²SCAN on nine mostly stiff crystals without moments, the gap's dE/d ln V was on average 1.0 eV from the measured one and its dE/dP 7 meV per GPa, though a soft crystal's error per GPa can be many times that."}, "notes": ["The remaining notes are on the crystal's structure and ground state.", "The gap in r²SCAN is typically 20 to 30% too narrow, by our tests."], "values": {"gap_slope_with_pressure_meV_per_GPa": 168, "gap_slope_with_log_volume_eV": -2.71, "least_direct_gap_slope_with_log_volume_eV": -2.71, "hydrostatic_bulk_modulus_GPa": 16.1}, "structure": {"cell": {"a": 5.724, "c": 21.769}, "sites": [["Cs", "3a", 0, 0, 0], ["K", "3b", 0, 0, 0.5], ["Cl", "6c", 0, 0, 0.2342], ["O", "6c", 0, 0, 0.1678], ["O", "18h", 0.1377, 0.8623, 0.2569]], "relaxed_in": "r²SCAN", "starting_structure": "a calculated one from the Materials Project"}, "ground_state": {"method": "r²SCAN", "program": "dft", "energy_above_hull_meV_per_atom": 21, "band_gap_eV": 6.68, "magnetic_order": "none"}, "notes_on_the_results": {"notes": ["With 2% less and more volume (steps of 0.02 in ln V), and the shape and atoms relaxed, the pressure changes by +0.34 and −0.30 GPa, which is a bulk modulus of 16.1 GPa. Each 1% of volume changes a by 0.20% and c by 0.60%.", "The r²SCAN gap changes by +54 meV when squeezed and by −54 meV when stretched, so dE/d ln V is −2.71 eV and dE/dP is 168.2 meV per GPa.", "The least direct gap changes by +54 meV when squeezed and by −54 meV when stretched, so its dE/d ln V is −2.71 eV and its dE/dP is 168.3 meV per GPa."]}, "run_times": {"this_property": ["r²SCAN relaxation in a fixed cell, 5 runs (12 atoms, 196 k-points): from 7 s (2 steps) to 13 s (5 steps) on 16 vCPUs (AMD EPYC), summing to 51 s.", "r²SCAN single point with band energies, 3 runs (12 atoms, bands at 28 k-points): from 9 s to 10 s (both of those: 4×4×4 k-mesh) on 4 vCPUs (AMD EPYC), summing to 28 s.", "Together these used 15 vCPU-minutes."]}}